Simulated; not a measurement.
{"formula": "HfRuIrIn", "space_group": "F-43m", "property": "phonon-limited electrical resistivity", "method": {"name": "Harmonic phonons and their coupling to the electrons by linear response in PBEsol, with spin–orbit coupling, and then the Boltzmann equation, whose result our own script scales to the converged plasma energy", "program": "dft", "known_error": "In our tests on 16 heavy metals it gave 0.6 to 1.3 times the measured resistivities, and typically 0.85 times."}, "notes": ["The mesh of phonons stands for a supercell 14 Å wide. The electrons' smearing of 0.4 eV, with which the phonons were calculated, can hide a weak charge-density wave. For the sums over the Fermi surface, the phonons and their coupling were interpolated onto a much denser mesh.", "The wire is a square one along an edge of the cubic cell, whose walls scatter every electron diffusely. Wires in other directions may differ: in our two tests on cubic metals, they gave up to 7% more in NiAl, and about twice as much in ReO₃.", "In our tests on 19 superconductors, which were without spin–orbit coupling, λ in PBEsol missed the value inferred from experiment by a factor of 1.4 on average.", "It's in PBEsol since we don't run r²SCAN's linear response with spin–orbit coupling."], "caution": "Some of these results are doubtful; see the notes after them.", "structure": {"cell": {"a": 6.433}, "sites": [["Hf", "4a", 0, 0, 0], ["Ru", "4c", 0.25, 0.25, 0.25], ["Ir", "4d", 0.75, 0.75, 0.75], ["In", "4b", 0.5, 0.5, 0.5]], "relaxed_in": "r²SCAN", "starting_structure": "a calculated one from the Open Quantum Materials Database"}, "values": {"resistivity_300K_microohm_cm": 15, "resistivity_rise_300K_percent_per_K": 0.36, "resistivity_77K_microohm_cm": 2.3, "resistivity_of_8nm_wire_along_best_of_three_axes_300K_microohm_cm": 100, "current_weighted_mean_free_path_300K_nm": 66, "drude_lifetime_300K_fs": 110, "electronic_thermal_conductivity_by_wiedemann_franz_300K_W_per_m_K": 50, "plasma_energy_eV": 1.7, "root_mean_square_fermi_speed_1e6_m_per_s": 0.41, "states_of_both_spins_at_fermi_level_per_eV_per_atom": 0.11, "electron_phonon_coupling_lambda": 0.04, "transport_electron_phonon_coupling": 0.04, "phonon_energy_below_which_half_of_the_transport_coupling_lies_meV": 16, "phonon_energy_below_which_half_of_the_resistivity_at_77K_lies_meV": 14}, "ground_state": {"method": "r²SCAN", "program": "dft", "energy_above_hull_meV_per_atom": 0, "magnetic_order": "none"}, "notes_on_the_results": {"notes": ["The ground state is a semimetal, whose bands overlap by under 0.5 eV, so the values depend strongly on where the functional puts the bands' edges. Two such crystals that we compared with measurements got only about a third of their measured resistivities.", "The values aren't for the structure given, but for the one to which it relaxes again in PBEsol without spin–orbit coupling, where its volume is 1.5% smaller.", "In μΩ cm, the resistivity is 1207 times the transport coupling, λ_tr, over the square of the plasma energy in eV, times 0.96 for how fully 300 K excites the phonons, and times 0.96 for the rest: the current favours the states that scatter least, and the bands change within kT of the Fermi level. The rise with temperature and the value at 77 K are by Ziman's formula, which at 77 K lay 10 to 80% above the full Boltzmann equation in our tests.", "The mean free path isn't scaled to the converged plasma energy, and its convergence with the mesh for the Fermi surface wasn't checked. With an eighth of the points on the mesh for the Fermi surface, the resistivity comes out 5% lower, and the wire's differs by 4%. The full mesh's density of states is within 3% of the converged one. The phonons' own mesh wasn't refined. The phonons were calculated directly at none of the wavevectors that would double the primitive cell, so an instability there could be missed."]}, "run_times": {"this_property": ["PBEsol single point (4 atoms, 5×5×5 k-mesh): 5 s on 4 vCPUs (Intel Xeon).", "PBEsol relaxation, 2 runs (4 atoms, 4 steps): 9 s (8×8×8 k-mesh) and 28 s (15×15×15 k-mesh) on 4 vCPUs (Intel Xeon).", "PBEsol+SOC DFPT electron–phonon coupling with its ground state, Boltzmann resistivity and Eliashberg equations (4 atoms, 9×9×9 k-mesh, 3×3×3 q-mesh, 22×22×22 fine k- and q-mesh): 36 min on 60 vCPUs (Intel Xeon).", "Together these used 36 vCPU-hours."]}}